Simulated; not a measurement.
{"fragment": "TaH3(cyclo[CCHCHCHCH])Cp", "formula": "TaC10H12", "abbreviations": {"Cp": "cyclopentadienyl, C5H5"}, "face": "TaSi₂(10-12)", "about": "Part of a network of reactions for the thermal atomic layer deposition of TaSi2 on itself. The slab was cut from the crystal at rev-vdW-DF2's lattice (a = 4.800, c = 6.586 Å), and is 7.6 Å thick, with its lowest 52% of atoms held and Si outermost. In rev-vdW-DF2 it had the lowest surface energy of 24 endings of 6 low-index faces that aren't polar, each in its smallest cell, at chemical potentials midway between those of the film's equilibria with its two neighbouring solids. In rev-vdW-DF2's tests of this slab with Cl, CO and an adatom, a finer k-mesh than the energies' moved an energy of adsorption by up to 0.009 eV (0.6%), a wider cell (where the site was the same) by 0.01 eV (0.7%), and more held layers by 0.06 eV (3.8%), where the percentages are of those energies' mean size.", "method": "Plane-wave PAW DFT. rev-vdW-DF2 made the structures and vibrations, from starts that learned potentials proposed, and r²SCAN+rVV10, optB88-vdW and RPBE are single points on those structures. optB88-vdW is close kin to rev-vdW-DF2, so their agreement shows little, and RPBE has no dispersion, so it binds large fragments too weakly. A star marks what is adsorbed. Each fragment is alone in its cell on a clean face, where a film that grows is crowded and rough. Energies are electronic, with no zero-point energy unless they say so. The slab is Ta36Si80, with its lowest 60 atoms held, in a cell of 2.04 nm² by 25 Å, with a dipole correction. Its k-mesh is 2×2 shifted for structures and 2×2 shifted for energies, which are extrapolated from a Gaussian smearing of 0.2 eV. Each energy had a search for lower electronic states. rev-vdW-DF2's also tested for a magnet, and the other methods have spin only where it found one. Free molecules and solids were relaxed in rev-vdW-DF2 too, in cells and meshes of their own, and each method has one cutoff for them and the slab. Atoms count as bonded within 1.22 times the sum of their covalent radii plus 0.1 Å, and hollows of different stacking aren't told apart. Wavenumbers are with the slab held still, so by the reduced mass the stretch of a bond to one of its atoms is too low, by up to about half where that atom is much the lighter.", "search": "The learned potential PET-MAD relaxed 112 starts, which were made by docking it at random sites. It then tried 96 changes to the lowest. Another learned potential relaxed 144 more starts. DFT relaxed 4 of the proposed structures.", "known_errors": ["Against 9 binding energies of H, O and small molecules on Ru, Rh and Ir, derived from measurements, the mean absolute error was 0.33 eV (29% of the mean size) in rev-vdW-DF2, 0.49 (43%) in r²SCAN+rVV10, 0.33 (29%) in optB88-vdW and 0.29 (25%) in RPBE. In rev-vdW-DF2, all of them were too strong. RPBE's error is mostly that of NH₃ and two alkanes, which it binds too weakly or not at all. In rev-vdW-DF2, 7 differences between them of over 0.2 eV (0.61 on average) were 25% off, and 100% had the right sign. So rev-vdW-DF2 missed our pass mark (0.2 eV and 25%, with differences under 50% off and 85% right in sign). Trends between faces are barely tested. No measured case had a halogen, a precursor or a large ligand, or was on Mo or a compound.", "In all 26 whole reactions that were checked against tabulated enthalpies (of metal halides, carbonyls and RuO₄), all four methods put the way from the gaseous precursor to the film too far uphill, by a mean 1.6 to 1.9 eV a molecule (47% to 57% of the mean size). Their spread doesn't show this error, and how it's shared among the steps is unknown.", "A random 75 early fragments were searched again, about three times as hard and from another seed. In rev-vdW-DF2 that found a state over 0.1 eV lower (3% of a mean formation energy) in 6 of them, by at most 0.8 eV. The larger ones among them had had about 50 to 65 starts on PET-MAD, where later ones have 112."], "first_starts_that_became_something_else_on_PET-MAD": {"TaH2(cyclo[CCHCHCHCH])(Cp)* + H*": 18, "TaH2Cp2*": 18, "TaH3([CH]1[CH][CH][C]([CH]2[CH][CH][CH][CH]2)[CH]1)*": 10, "TaH(cyclo[CCHCHCHCH])Cp(H2)*": 4, "others": 4}, "formation_energy_eV": {"reaction": "Ta(solid) + 10 CH4(g) → TaH3(cyclo[CCHCHCHCH])(Cp)* + 14 H2(g)", "rev-vdW-DF2": 9.17, "r²SCAN+rVV10": 10.31, "optB88-vdW": 9.21, "RPBE": 12.46, "range": "3.29 eV, 32% of their mean size (1.14 eV without RPBE)", "signs": "agree"}, "in_rev-vdW-DF2": {"bonded": "Ta to 2 Si and 2 Ta; C to 1 Si and 1 Ta; C to 1 Si; H to 1 Si; H to 1 Ta; H to 2 Ta", "bonds_to_the_slab_Å": {"Ta1–Si(s)": [2.7, 2.94], "Ta1–Ta(s)": [3.27, 3.63], "C12–Si(s)": [1.86], "C12–Ta(s)": [2.51], "C19–Si(s)": [1.97], "H21–Si(s)": [1.69], "H22–Ta(s)": [2.01], "H23–Ta(s)": [1.89, 2.07]}, "own_bonds_Å": {"Ta1–C2": 2.41, "Ta1–C4": 2.4, "C2–C4": 1.42, "Ta1–C6": 2.39, "C4–C6": 1.42, "Ta1–C8": 2.4, "C6–C8": 1.43, "Ta1–C10": 2.42, "C2–C10": 1.42, "C8–C10": 1.42, "C12–C13": 1.4, "Ta1–C15": 2.31, "C13–C15": 1.44, "Ta1–C17": 2.32, "C15–C17": 1.46, "C12–C19": 1.53, "C17–C19": 1.52, "Ta1–H21": 1.95, "Ta1–H22": 1.94, "Ta1–H23": 1.95}, "bader_charge_e": -1.93, "bader_charges_e": {"Ta1": 1.65, "C2": -0.12, "C4": -0.14, "C6": -0.16, "C8": -0.15, "C10": -0.14, "C12": -0.87, "C13": -0.08, "C15": -0.22, "C17": -0.21, "C19": -0.52}, "work_function_eV": {"clean": 4.95, "with_it": 4.09}, "d_band_centre_of_the_bonded_atoms_when_clean_eV": 0.62, "largest_move_of_a_slab_atom_Å": 0.19, "poses_and_their_eV_above_it_on_the_structures_mesh": [["Ta to 2 Si and 2 Ta; C to 1 Si and 1 Ta; C to 1 Si; H to 1 Si; H to 1 Ta; H to 2 Ta", 0.0], ["Ta to 3 Si and 2 Ta; C to 1 Ta; C to 1 Si; H to 1 Si (×2); H to 1 Ta", 0.1], ["Ta to 1 Si and 2 Ta; C to 1 Si and 1 Ta; H to 1 Ta (×3)", 0.32]], "structure_Å": "Ta1 0.00 0.00 1.78; C2 -0.12 -0.24 4.17; H3 0.16 0.59 4.81; C4 0.77 -1.24 3.68; H5 1.83 -1.31 3.88; C6 0.01 -2.13 2.87; H7 0.38 -3.03 2.39; C8 -1.35 -1.67 2.86; H9 -2.17 -2.14 2.34; C10 -1.42 -0.51 3.67; H11 -2.31 0.09 3.86; C12 1.21 3.41 0.91; C13 -0.04 3.14 1.47; H14 -0.96 3.67 1.22; C15 0.05 2.18 2.54; H16 -0.61 2.29 3.41; C17 1.42 1.67 2.56; H18 1.92 1.38 3.48; C19 2.24 2.52 1.60; H20 3.02 3.09 2.13; H21 -1.67 0.87 1.30; H22 1.82 -0.44 1.30; H23 0.84 0.73 0.19; Ta(s) 0.62 2.07 -1.13; Ta(s) 2.04 -0.72 -0.67; Si(s) -1.71 1.02 -0.38; Si(s) -0.29 -1.92 -0.09; Si(s) 1.62 4.70 -0.37; Si(s) 3.10 1.64 0.06"}, "run_times": ["a search for a fragment's poses with the learned potential PET-MAD (139 atoms): 1,864 s on 16 vCPUs (Intel Xeon).", "relaxations with a learned potential, and not DFT (139 atoms): 27 s on one shared H100.", "rev-vdW-DF2 relaxation of a slab, 5 runs (116 to 139 atoms): 125 to 2,264 s each on 16 vCPUs (AMD EPYC, Intel Xeon).", "rev-vdW-DF2 single point on a slab, with a search for lower electronic states, 3 runs (116 to 139 atoms): 76 to 507 s each on 16 vCPUs (AMD EPYC, Intel Xeon).", "r²SCAN+rVV10 single point on a slab, with a search for lower electronic states, 2 runs (116 to 139 atoms): 286 to 307 s each on 16 vCPUs (AMD EPYC, Intel Xeon).", "optB88-vdW single point on a slab, with a search for lower electronic states, 2 runs (116 to 139 atoms): 67 to 210 s each on 16 vCPUs (AMD EPYC, Intel Xeon).", "RPBE single point on a slab, with a search for lower electronic states, 2 runs (116 to 139 atoms): 54 to 66 s each on 16 vCPUs (AMD EPYC).", "rev-vdW-DF2 force constants of an adsorbate by finite differences in the DFT code, 4 runs (139 atoms): 1,393 to 5,043 s each on 16 vCPUs (AMD EPYC, Intel Xeon)."]}